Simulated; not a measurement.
{"material": "amorphous Si₅₆H₄₄ at 1.927 g/cm³", "family": "covalent amorphous films", "design": {"base": "Si", "second": "H", "second_percent": 44, "third": null, "third_percent": 0, "fourth": null, "fourth_percent": 0, "packing": 93}, "nominal_atomic_percent": {"H": 44.0, "Si": 56.0}, "method": "One cell of this glass, which learned potentials quenched from the melt and DFT then relaxed. One cell's values scatter about the glass's. Springs hindered gas molecules from forming while it was hot, and where there is Si they also hinder any O from bonding to C or H. The density is an input. So fast a quench leaves far more dangling bonds than a real film has, and the composition may really crystallise or unmix. VASP then calculated the cells in r²SCAN+rVV10 at one k-point, without spin. A cell counts as relaxed if no force is over 0.15 eV/Å. A learned potential proposes how the ions follow a strain or a field, and directions in which it slides are pinned. That can leave one cell's modulus a fifth too high. The moduli are Voigt's averages, an upper bound. Neighbours are counted within 0.4 Å of the sum of their covalent radii but not across four-membered rings, and their means are over the atoms other than hydrogen. The mean bond length averages each kind of bond's median, and leaves out bonds to hydrogen. The formation energy is from the elements' crystals and molecules, whose runs had their own cutoff and k-meshes, with no correction. The electrons' responses are plain r²SCAN's. The spectrum is of independent electrons on a finer mesh, with the empty bands raised by HSE06's shift. The index is at 633 nm, from ε∞ in a finite field, with that spectrum's dispersion. A defect's absorption can pull a cell's index below √ε∞.", "check_against_measurements": {"summary": "Against measurements on deposited films, at their measured densities, this method's mean error, and its root-mean-square error in a change, were: Young's modulus 15% high and 31% (9 cases, and 4 with no value); index 31% high and 76% (10 cases, and 7 with no value); dielectric constant κ 4% low and 23% (13 cases, and 1 with no value). Over amorphous materials of all sorts, they were 1% high and 2% for 50 bond lengths, and 1% high and 13% for 53 coordination numbers. The index did no better than predicting no change. No formation energy or thermal conductivity was compared.", "properties": {"Young's modulus": {"bar": "missed, with an error in a change of 31%, against a bar of 22% and 143% for predicting no change", "least_change_taken_as_resolved": "37%"}, "dielectric constant κ": {"bar": "missed, with an error in a change of 23%, against a bar of 15% and 40% for predicting no change", "least_change_taken_as_resolved": "27%"}, "mean bond length": {"bar": "missed, with an error in a change of 2.7% among films, against a bar of 2% and 22% for predicting no change", "least_change_taken_as_resolved": "4%"}, "mean coordination number": {"bar": "missed, with an error in a change of 13% (15% among films), against a bar of 10% and 69% for predicting no change", "least_change_taken_as_resolved": "17%"}}, "failed": {"refractive index": "an error in a change of 76%, against a bar of 3.5% and 18% for predicting no change"}}, "doubts": ["Its gap in r²SCAN is under 0.25 eV on the spectrum's finer mesh, and defect levels often inflate such a cell's ε∞, which here is 9.1."], "atoms_in_the_cell": {"H": 64, "Si": 81}, "density_g_per_cm3": 1.927, "youngs_modulus_gpa": 60.835, "mean_coordination": 4.025, "mean_bond_length_angstrom": 2.33, "formation_energy_ev_per_atom": 0.166, "pressure_gpa": 3.188, "static_dielectric_constant": 11.417, "refractive_index": 2.995, "bulk_modulus_gpa": 43.007, "shear_modulus_gpa": 24.06, "electronic_dielectric_constant": 9.064, "hse06_gap_between_levels_at_gamma_ev": 0.39, "failures": [], "structure_from_the_learned_potential": {"cubic_cell_side_angstrom": 12.633, "positions_angstrom": {"H": [[5.872, 1.715, 12.43], [1.163, 11.207, 1.479], [11.288, 3.908, 7.249], [6.829, 6.168, 11.911], [1.236, 11.074, 3.439], [6.034, 7.629, 5.435], [4.213, 5.287, 4.571], [6.457, 5.999, 3.818], [6.173, 9.297, 9.439], [7.816, 0.247, 0.086], [9.133, 1.111, 4.938], [9.321, 10.234, 0.016], [4.548, 0.688, 5.456], [8.996, 7.214, 11.165], [8.777, 8.407, 2.896], [5.41, 10.481, 2.022], [3.82, 9.58, 2.802], [12.516, 8.267, 0.363], [6.057, 3.726, 2.802], [5.71, 11.928, 3.85], [8.431, 7.933, 0.578], [1.189, 1.585, 2.347], [5.709, 8.239, 11.427], [5.377, 0.725, 7.79], [7.543, 2.878, 8.727], [10.059, 5.986, 6.245], [8.084, 11.56, 4.907], [7.884, 6.098, 5.428], [6.684, 9.358, 3.984], [11.453, 11.021, 0.725], [6.214, 5.362, 1.561], [4.095, 2.996, 3.93], [0.598, 8.197, 4.124], [7.694, 11.118, 2.274], [7.87, 12.585, 7.479], [7.8, 4.18, 10.686], [7.753, 2.449, 3.831], [8.701, 8.808, 9.442], [6.933, 7.288, 9.074], [1.778, 6.949, 12.011], [3.178, 11.322, 4.764], [10.385, 7.533, 1.713], [2.37, 0.73, 3.907], [1.351, 6.106, 4.777], [5.337, 10.269, 11.527], [7.044, 3.744, 0.152], [10.117, 5.858, 8.549], [4.469, 3.807, 0.955], [7.538, 9.373, 11.27], [5.56, 1.549, 3.573], [8.465, 4.858, 7.373], [1.437, 4.866, 10.221], [6.678, 2.5, 6.824], [0.469, 9.149, 2.329], [6.796, 0.657, 2.166], [10.282, 9.648, 2.349], [6.967, 0.711, 5.415], [9.596, 4.247, 5.33], [4.732, 12.245, 0.632], [3.447, 1.633, 0.82], [3.232, 4.866, 11.618], [8.576, 2.079, 7.207], [12.616, 10.108, 5.221], [10.818, 7.223, 4.347]], "Si": [[8.97, 9.772, 8.342], [4.055, 1.37, 8.073], [5.521, 6.874, 11.942], [0.165, 5.936, 1.965], [10.668, 12.294, 6.721], [11.187, 5.714, 9.574], [7.738, 8.148, 1.871], [3.874, 5.819, 10.683], [11.347, 3.614, 10.386], [0.625, 5.951, 8.348], [3.457, 11.087, 9.696], [7.996, 0.976, 1.363], [3.465, 4.748, 1.527], [5.73, 10.63, 6.601], [7.309, 11.449, 8.275], [0.265, 2.667, 1.892], [11.035, 10.858, 8.479], [2.082, 11.0, 7.744], [2.52, 7.996, 0.148], [6.773, 10.508, 11.833], [6.774, 10.238, 1.517], [0.906, 3.865, 11.179], [5.139, 4.715, 9.151], [6.779, 8.905, 5.4], [12.125, 0.534, 5.13], [10.188, 3.822, 4.04], [0.266, 9.608, 8.167], [2.135, 0.562, 7.092], [9.276, 0.805, 10.228], [7.321, 5.377, 6.582], [10.522, 7.311, 5.805], [10.715, 10.485, 12.194], [4.041, 3.618, 7.461], [0.151, 0.376, 11.619], [11.046, 11.975, 10.488], [8.946, 8.947, 6.177], [1.332, 4.356, 0.738], [11.415, 1.466, 0.561], [1.285, 7.513, 5.253], [0.948, 8.75, 10.18], [1.587, 1.8, 10.45], [2.422, 9.935, 11.462], [4.076, 7.744, 7.741], [12.493, 7.664, 6.981], [10.074, 0.336, 2.121], [1.714, 4.101, 7.284], [11.382, 2.771, 8.221], [8.308, 3.195, 0.698], [0.932, 2.109, 8.251], [3.417, 10.424, 5.931], [12.566, 11.126, 4.133], [10.644, 6.203, 1.102], [6.305, 2.783, 3.91], [3.448, 8.181, 5.488], [6.821, 3.385, 9.909], [2.411, 7.079, 9.328], [11.837, 8.543, 11.701], [1.617, 11.643, 0.141], [9.623, 1.338, 7.946], [7.134, 6.012, 2.504], [3.566, 8.141, 3.115], [4.976, 9.708, 8.657], [1.628, 1.387, 5.019], [1.366, 7.979, 2.173], [5.961, 3.558, 6.065], [9.878, 2.511, 11.765], [10.528, 10.9, 3.098], [9.115, 4.772, 2.199], [3.734, 0.765, 10.412], [3.387, 4.294, 3.824], [10.401, 6.808, 11.457], [5.763, 12.516, 5.209], [7.231, 12.328, 10.452], [5.9, 1.525, 10.954], [1.475, 3.705, 5.004], [12.387, 4.254, 3.569], [9.435, 10.984, 5.17], [3.517, 0.314, 0.146], [10.284, 1.521, 4.086], [4.27, 6.929, 1.229], [6.057, 6.542, 8.123]]}}, "structure_relaxed_by_dft": {"cubic_cell_side_angstrom": 12.633, "positions_angstrom": {"H": [[5.945, 1.726, 12.499], [1.049, 11.11, 1.454], [11.325, 3.885, 7.251], [6.826, 6.186, 11.88], [1.243, 11.056, 3.438], [6.033, 7.68, 5.439], [4.216, 5.306, 4.556], [6.513, 6.029, 3.827], [6.156, 9.328, 9.422], [7.887, 0.227, 0.085], [9.123, 1.124, 4.948], [9.302, 10.23, 12.549], [4.48, 0.703, 5.307], [8.973, 7.166, 11.194], [8.803, 8.412, 2.956], [5.461, 10.477, 2.058], [3.83, 9.582, 2.77], [12.495, 8.299, 0.34], [6.07, 3.804, 2.799], [5.755, 11.888, 3.865], [8.535, 7.97, 0.597], [1.09, 1.546, 2.413], [5.663, 8.249, 11.338], [5.386, 0.722, 7.681], [7.477, 2.856, 8.696], [10.046, 5.981, 6.313], [8.08, 11.585, 4.934], [7.889, 6.109, 5.441], [6.717, 9.417, 3.99], [11.42, 11.031, 0.703], [6.224, 5.408, 1.549], [4.074, 2.98, 3.914], [0.551, 8.218, 4.152], [7.774, 11.128, 2.212], [7.841, 12.578, 7.442], [7.885, 4.208, 10.608], [7.762, 2.503, 3.84], [8.787, 8.826, 9.471], [6.924, 7.297, 9.084], [1.756, 6.942, 11.959], [3.127, 11.267, 4.729], [10.458, 7.544, 1.71], [2.384, 0.763, 3.877], [1.286, 6.069, 4.785], [5.299, 10.308, 11.542], [7.055, 3.781, 0.149], [10.088, 5.886, 8.564], [4.528, 3.765, 0.968], [7.512, 9.361, 11.237], [5.548, 1.615, 3.494], [8.428, 4.817, 7.398], [1.468, 4.838, 10.235], [6.673, 2.502, 6.805], [0.43, 9.115, 2.353], [6.821, 0.65, 2.178], [10.263, 9.662, 2.31], [6.914, 0.749, 5.422], [9.566, 4.281, 5.356], [4.705, 12.244, 0.868], [3.381, 1.632, 0.889], [3.23, 4.86, 11.635], [8.553, 2.1, 7.169], [12.626, 10.144, 5.283], [10.8, 7.164, 4.358]], "Si": [[9.009, 9.795, 8.36], [4.086, 1.328, 8.12], [5.515, 6.901, 11.911], [0.209, 5.919, 1.938], [10.666, 12.332, 6.709], [11.165, 5.697, 9.582], [7.804, 8.173, 1.877], [3.858, 5.808, 10.686], [11.352, 3.594, 10.388], [0.606, 5.926, 8.357], [3.425, 11.088, 9.701], [8.019, 0.962, 1.369], [3.496, 4.698, 1.513], [5.696, 10.647, 6.607], [7.336, 11.457, 8.293], [0.238, 2.666, 1.909], [11.072, 10.885, 8.45], [2.096, 10.985, 7.717], [2.495, 7.971, 0.131], [6.755, 10.497, 11.823], [6.812, 10.24, 1.509], [0.912, 3.829, 11.175], [5.137, 4.7, 9.168], [6.777, 8.963, 5.409], [12.132, 0.544, 5.122], [10.168, 3.853, 4.068], [0.277, 9.605, 8.136], [2.163, 0.56, 7.084], [9.265, 0.798, 10.221], [7.307, 5.376, 6.583], [10.516, 7.292, 5.824], [10.712, 10.496, 12.145], [4.042, 3.586, 7.472], [0.173, 0.371, 11.634], [11.075, 12.002, 10.456], [8.953, 8.953, 6.194], [1.364, 4.307, 0.734], [11.411, 1.455, 0.562], [1.263, 7.491, 5.23], [0.962, 8.772, 10.163], [1.627, 1.776, 10.467], [2.428, 9.938, 11.484], [4.06, 7.721, 7.73], [12.495, 7.644, 6.981], [10.094, 0.338, 2.153], [1.704, 4.065, 7.312], [11.375, 2.735, 8.22], [8.305, 3.191, 0.698], [0.922, 2.055, 8.273], [3.41, 10.381, 5.894], [12.575, 11.112, 4.142], [10.672, 6.196, 1.104], [6.305, 2.826, 3.883], [3.442, 8.132, 5.466], [6.85, 3.389, 9.923], [2.396, 7.068, 9.326], [11.829, 8.542, 11.665], [1.625, 11.635, 0.195], [9.573, 1.343, 7.937], [7.16, 6.046, 2.496], [3.58, 8.139, 3.096], [4.938, 9.719, 8.654], [1.647, 1.385, 5.014], [1.375, 7.98, 2.161], [5.94, 3.562, 6.053], [9.87, 2.498, 11.766], [10.539, 10.884, 3.099], [9.128, 4.78, 2.195], [3.769, 0.769, 10.458], [3.386, 4.297, 3.823], [10.39, 6.79, 11.47], [5.719, 12.533, 5.203], [7.212, 12.337, 10.474], [5.91, 1.56, 11.018], [1.468, 3.709, 5.006], [12.37, 4.281, 3.576], [9.43, 10.997, 5.172], [3.54, 0.298, 0.237], [10.278, 1.55, 4.1], [4.258, 6.903, 1.201], [6.056, 6.538, 8.135]]}}, "run_times": ["melt and quenches on learned NEPs in LAMMPS, and an anneal on PET-MAD-S 1.6, 6 runs (145 to 146 atoms): 6,234 to 6,518 s each on 4 vCPUs (AMD EPYC).", "r²SCAN+rVV10 relaxation in VASP, 6 runs (145 to 146 atoms): 265 to 3,183 s each on 16 vCPUs (AMD EPYC).", "r²SCAN response to a field in VASP, 3 runs (145 to 146 atoms): 569 to 1,589 s each on 16 vCPUs (AMD EPYC, Intel Xeon).", "r²SCAN+rVV10 force constants in VASP, 3 runs (145 to 146 atoms): 480 to 874 s each on 16 vCPUs (Intel Xeon).", "r²SCAN+rVV10 elastic constants in VASP, 6 runs (145 to 146 atoms): 553 to 945 s each on 16 vCPUs (AMD EPYC, Intel Xeon).", "HSE06 levels in VASP, 4 runs (145 to 146 atoms): 63 to 154 s each on 16 vCPUs (AMD EPYC, Intel Xeon).", "r²SCAN optical spectrum in VASP, 4 runs (145 to 146 atoms): 326 to 410 s each on 16 vCPUs (AMD EPYC).", "r²SCAN response to a field in VASP, with no result: 80 s on 16 vCPUs (AMD EPYC)."]}